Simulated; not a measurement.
{"formula": "KNaEuNbO5", "space_group": "P4/nmm", "property": "phonon spectrum", "method": {"name": "harmonic phonons by finite displacements in r²SCAN", "program": "The DFT code for the forces and phonopy 4.13 for the interpolation, with our own scripts for the force constants and sums", "known_error": "In our tests of r²SCAN on magnetic insulators, mostly with a U, the highest optical frequency at Γ, without any longitudinal shift, was typically 1% from the measured one and at worst 35% (17 crystals), and the entropy, which lacks the spins' part, up to 22% too low (4)."}, "notes": ["The force constants are from frozen waves at 6 distinct wavevectors, on a superlattice that is at least 11 Å across.", "The LO–TO splitting is from Born charges and ε∞ found by perturbation theory with PBEsol+U, on the crystal as relaxed in PBEsol+U, with a U of 8.8 eV on Eu, so the longitudinal modes and the highest frequency are less sure than the rest.", "The optical frequencies at Γ are without the shift of the longitudinal modes.", "The sums over the modes are given whether or not the crystal survives to each temperature, and leave out anharmonicity, thermal expansion and the spins' part.", "An instability between the calculated wavevectors could be missed, as could a weak one to a uniform strain.", "The Debye temperature is that of a Debye spectrum with the same mean frequency, and can lie far from the usual one, which rests on the sound waves.", "The dispersion's lines are in the reciprocal axes of the conventional cell, and run from Γ up to the wave that doubles the primitive cell. A point with * is interpolated, which is least sure for the lowest branches, and can make a real mode imaginary. At ζ = 0 the longitudinal modes have their shift for that direction.", "The remaining notes are on the crystal's structure and ground state.", "r²SCAN puts Eu's filled 4f levels too high, which narrows the gap of a compound of divalent Eu or closes it, and its volume can be 5% too small. It also binds trivalent Eu too weakly, by about 0.6 eV for each Eu atom beyond its usual error, in our test against measurement.", "Beside the open 4f shell of trivalent Ce, Eu or Yb, the gap in r²SCAN usually opens at the 4f levels, and was 4 to 8 times too narrow in our tests on five oxides.", "r²SCAN can choose the wrong magnetic order, or give one to a crystal that really has none."], "caution": "The crystal's structure or ground state is in some doubt; see the notes after the results.", "values": {"has_imaginary_modes": false, "highest_frequency_cm-1": 844, "optical_frequencies_at_gamma_cm-1": [68, 80, 97, 97, 105, 105, 122, 130, 130, 140, 140, 151, 156, 156, 173, 176, 176, 185, 196, 199, 199, 203, 237, 244, 265, 265, 275, 275, 277, 277, 278, 348, 348, 353, 353, 368, 368, 397, 435, 471, 510, 527, 532, 584, 584, 597, 597, 722, 740, 800, 803], "highest_longitudinal_frequency_at_gamma_cm-1": 838, "frequencies_at_zone_boundary_cm-1": {"M": [29, 29, 91, 91, 109, 109, 115, 115, 118, 118, 142, 142, 151, 151, 153, 153, 161, 161, 182, 182, 209, 209, 243, 243, 258, 258, 260, 260, 280, 280, 280, 280, 283, 283, 374, 374, 380, 380, 387, 387, 443, 443, 455, 455, 577, 577, 600, 600, 622, 622, 704, 704, 794, 794], "Z": [42, 42, 70, 70, 74, 74, 96, 96, 101, 119, 125, 125, 142, 142, 151, 158, 158, 173, 173, 175, 177, 203, 211, 211, 211, 241, 254, 268, 268, 268, 268, 278, 288, 288, 347, 347, 355, 355, 364, 364, 426, 442, 473, 510, 527, 531, 584, 584, 597, 597, 740, 751, 805, 844], "R": [58, 58, 76, 76, 83, 83, 94, 94, 118, 118, 124, 124, 154, 154, 168, 168, 186, 186, 186, 186, 208, 208, 210, 210, 246, 246, 248, 248, 257, 257, 267, 267, 321, 321, 345, 345, 352, 352, 397, 397, 428, 428, 496, 496, 546, 546, 558, 558, 646, 646, 724, 724, 803, 803], "A": [58, 58, 64, 64, 109, 109, 114, 114, 119, 119, 134, 134, 142, 142, 161, 161, 167, 167, 181, 181, 223, 223, 224, 224, 258, 258, 262, 262, 267, 267, 292, 292, 303, 303, 368, 368, 373, 373, 395, 395, 443, 443, 453, 453, 579, 579, 596, 596, 620, 620, 704, 704, 796, 796], "X": [60, 60, 70, 70, 76, 76, 116, 116, 120, 120, 133, 133, 149, 149, 156, 156, 182, 182, 190, 190, 204, 204, 229, 229, 237, 237, 247, 247, 258, 258, 267, 267, 323, 323, 323, 323, 354, 354, 402, 402, 427, 427, 496, 496, 546, 546, 558, 558, 666, 666, 718, 718, 797, 797]}, "dispersion_cm-1": {"(ζ, 0, 0)": {"ζ = 0": [0, 0, 0, 68, 80, 97, 97, 105, 105, 122, 130, 130, 140, 140, 151, 155, 173, 176, 176, 185, 188, 196, 199, 199, 203, 237, 244, 265, 269, 275, 277, 277, 278, 288, 348, 353, 353, 368, 368, 397, 435, 444, 471, 510, 527, 532, 584, 597, 597, 683, 722, 740, 800, 803], "ζ = 1/4*": [37, 38, 64, 66, 84, 91, 105, 109, 115, 118, 129, 130, 139, 153, 153, 157, 177, 182, 186, 187, 190, 200, 206, 214, 221, 239, 244, 248, 264, 270, 272, 279, 298, 300, 343, 346, 350, 362, 378, 406, 424, 443, 477, 519, 520, 535, 573, 585, 623, 683, 719, 730, 798, 801], "ζ = 1/2": [60, 60, 70, 70, 76, 76, 116, 116, 120, 120, 133, 133, 149, 149, 156, 156, 182, 182, 190, 190, 204, 204, 229, 229, 237, 237, 247, 247, 258, 258, 267, 267, 323, 323, 323, 323, 354, 354, 402, 402, 427, 427, 496, 496, 546, 546, 558, 558, 666, 666, 718, 718, 797, 797]}, "(ζ, ζ, 0)": {"ζ = 0": [0, 0, 0, 68, 80, 97, 97, 105, 105, 122, 130, 130, 140, 140, 151, 155, 173, 176, 176, 185, 188, 196, 199, 199, 203, 237, 244, 265, 269, 275, 277, 277, 278, 288, 348, 353, 353, 368, 368, 397, 435, 444, 471, 510, 527, 532, 584, 597, 597, 683, 722, 740, 800, 803], "ζ = 1/4*": [44, 56, 60, 73, 97, 105, 107, 108, 115, 118, 122, 130, 146, 148, 150, 160, 177, 178, 187, 198, 203, 205, 223, 229, 233, 233, 241, 246, 267, 269, 277, 280, 284, 315, 330, 360, 368, 372, 388, 395, 417, 452, 459, 505, 532, 547, 582, 609, 610, 668, 715, 722, 797, 798], "ζ = 1/2": [29, 29, 91, 91, 109, 109, 115, 115, 118, 118, 142, 142, 151, 151, 153, 153, 161, 161, 182, 182, 209, 209, 243, 243, 258, 258, 260, 260, 280, 280, 280, 280, 283, 283, 374, 374, 380, 380, 387, 387, 443, 443, 455, 455, 577, 577, 600, 600, 622, 622, 704, 704, 794, 794]}, "(0, 0, ζ)": {"ζ = 0": [0, 0, 0, 68, 97, 97, 105, 105, 111, 122, 130, 130, 140, 140, 151, 155, 155, 173, 176, 176, 185, 199, 199, 203, 207, 237, 265, 265, 267, 275, 275, 277, 277, 278, 348, 348, 353, 353, 368, 368, 435, 437, 471, 510, 527, 532, 584, 584, 597, 597, 740, 754, 803, 838], "ζ = 1/4*": [25, 25, 47, 71, 83, 83, 103, 103, 108, 120, 126, 126, 141, 141, 151, 157, 157, 174, 174, 174, 184, 203, 205, 206, 206, 240, 261, 266, 266, 271, 271, 278, 284, 284, 348, 348, 354, 354, 366, 366, 429, 441, 472, 510, 527, 531, 584, 584, 597, 597, 740, 753, 804, 841], "ζ = 1/2": [42, 42, 70, 70, 74, 74, 96, 96, 101, 119, 125, 125, 142, 142, 151, 158, 158, 173, 173, 175, 177, 203, 211, 211, 211, 241, 254, 268, 268, 268, 268, 278, 288, 288, 347, 347, 355, 355, 364, 364, 426, 442, 473, 510, 527, 531, 584, 584, 597, 597, 740, 751, 805, 844]}}, "density_of_states": {"bin_width_cm-1": 50, "percent_of_modes": [2, 9, 14, 13, 12, 10, 5, 8, 5, 3, 3, 5, 3, 1, 4, 2, 2]}, "mean_frequency_cm-1": 307, "mean_frequency_by_element_cm-1": {"K": 107, "Na": 240, "Eu": 131, "Nb": 273, "O": 403}, "debye_temperature_of_the_mean_frequency_K": 589, "widest_gap_cm-1": 40, "branch_groups": [{"branches": 50, "range_cm-1": [0, 684], "kinetic_energy_percent": {"O": 53, "Eu": 12, "K": 12, "Na": 12, "Nb": 11}}, {"branches": 2, "range_cm-1": [704, 754], "kinetic_energy_percent": {"O": 88, "Nb": 12}}, {"branches": 2, "range_cm-1": [794, 844], "kinetic_energy_percent": {"O": 92}}], "zero_point_energy_meV_per_atom": 57.1, "vibrational_free_energy_meV_per_atom": {"50 K": 57, "100 K": 55, "200 K": 42, "298 K": 22, "600 K": -79, "1000 K": -268}, "vibrational_entropy_J_per_K_mol_atoms": {"50 K": 2.1, "100 K": 6.9, "200 K": 16.3, "298 K": 23.7, "600 K": 39.2, "1000 K": 51.4}, "isochoric_heat_capacity_J_per_K_mol_atoms": {"50 K": 4.2, "100 K": 10.1, "200 K": 16.9, "298 K": 20.2, "600 K": 23.5, "1000 K": 24.4}, "isochoric_specific_heat_at_298_K_J_per_g_K": 0.47, "mean_on_site_force_constant_N_per_m": {"K": 32, "Na": 83, "Eu": 191, "Nb": 622, "O": 190}, "rms_displacement_along_one_axis_at_298_K_Å": {"K": 0.162, "Na": 0.093, "Eu": 0.075, "Nb": 0.071, "O": 0.101}, "rms_displacement_along_one_axis_at_0_K_Å": {"K": 0.069, "Na": 0.058, "Eu": 0.032, "Nb": 0.033, "O": 0.061}, "rms_displacement_by_axis_at_298_K_Å": {"K": {"c": 0.22, "perpendicular to c": 0.123}, "Na": {"c": 0.094, "perpendicular to c": 0.092}, "Eu": {"c": 0.085, "perpendicular to c": 0.069}, "Nb": {"c": 0.068, "perpendicular to c": 0.072}, "O": {"c": 0.114, "perpendicular to c": 0.093}}}, "structure": {"origin_choice": 2, "cell": {"a": 5.676, "c": 8.217}, "sites": [["K", "2a", 0.75, 0.25, 0], ["Na", "2c", 0.25, 0.25, 0.2422], ["Eu", "2b", 0.75, 0.25, 0.5], ["Nb", "2c", 0.25, 0.25, 0.741], ["O", "2c", 0.25, 0.25, 0.9652], ["O", "8j", 0.0184, 0.0184, 0.6691]], "relaxed_in": "r²SCAN", "starting_structure": "a calculated one from the Materials Project"}, "ground_state": {"method": "r²SCAN", "program": "dft", "energy_above_hull_meV_per_atom": 0, "magnetic_order": "antiferromagnetic"}, "notes_on_the_results": {"notes": ["The zone's boundary is listed only where a wave doubles the cell. The softest mode there has 64% of its kinetic energy on K and 18% on O, and moves the atoms mostly along c. K moves furthest.", "The forces are those of its calculated antiferromagnetic order at 0 K.", "The remaining notes are on the crystal's structure and ground state.", "Its Eu has a moment of about 6 μB, which marks it as trivalent, or nearly so. The real trivalent ion has no moment in its ground state, since its orbital moment, which is left out here, cancels its spin. r²SCAN also puts its one empty majority-spin 4f level at or just above the Fermi level, which closes any real gap or makes it far too narrow."]}, "run_times": {"this_property": ["r²SCAN single point, 47 runs (spin-polarised): from 28 s (18 atoms, 256 k-points) to 3.7 min (36 atoms, 128 k-points) on 16 vCPUs (AMD EPYC), summing to 1.8 h.", "PBEsol+U single point, 5 runs (18 atoms, spin-polarised): from 13 s (36 k-points) to 34 s (150 k-points) on 4 vCPUs (AMD EPYC), summing to 93 s.", "PBEsol+U search for the lowest filling of the orbitals, 2 runs (18 atoms, spin-polarised, light settings): 15 s (18 k-points) and 38 s (8 k-points) on 4 vCPUs (AMD EPYC).", "PBEsol+U relaxation (18 atoms, 36 k-points, spin-polarised, 7 steps): 38 s on 4 vCPUs (AMD EPYC).", "PBEsol+U single point with band energies, 2 runs (18 atoms, 150 k-points, spin-polarised): 17 s (bands at 23 k-points) and 18 s (bands at 43 k-points) on 16 vCPUs (AMD EPYC).", "PBEsol+U DFPT permittivity and Born charges with their ground state (18 atoms, 64 k-points, 64-point k-mesh for the field's response in a reduced basis, spin-polarised): 2.9 min on 16 vCPUs (AMD EPYC).", "phonopy, phonon spectrum and thermal properties from given force constants (18 atoms): 3 s on 4 vCPUs (AMD EPYC).", "phonopy, phonon density of states from given force constants (18 atoms): 2 s on 4 vCPUs (AMD EPYC).", "phonopy, phonon dispersion from given force constants (18 atoms): 2 s on 4 vCPUs (AMD EPYC).", "Together these used 30 vCPU-hours."]}}